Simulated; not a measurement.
{"formula": "Fe6AlSi", "space_group": "P4/mmm", "property": "electric field gradients and quadrupole couplings", "method": {"name": "r²SCAN", "program": "dft", "known_error": "In our tests on 74 crystals, none a known magnet or with a U, 83 quadrupole couplings lay typically 10% from the measured ones, but small ones can be far off, and in four salts with nearly degenerate d orbitals Fe's Mössbauer splittings were mostly 1.6 to 3 times too large."}, "notes": ["The gradients are for atoms at rest. Vzz is the tensor's principal value of largest size. A coupling is the size of eQVzz/h, for the isotope's tabulated quadrupole moment Q (Stone, IAEA, INDC(NDS)-0833, 2021). A site's number counts its element's sites in the structure's order.", "The gradients are those of the magnetic state, whose order, uneven filling of the orbitals or slight distortion can give a site a gradient or an asymmetry that the structure's symmetry forbids. Where it makes a site's atoms differ, the largest is given. An NQR line leaves out the hyperfine field of that order, which would split it.", "The remaining notes are on the crystal's structure and ground state.", "r²SCAN puts the magnetic metals Cr, Fe and Co too low in energy beside many of their compounds, so one that has been made can seem unstable, most of all where that element is among its competing phases.", "r²SCAN can give a metal moments that are too large, or that the real one lacks, and can choose the wrong order."], "caution": "Some of these results are doubtful; see the notes after them.", "structure": {"cell": {"a": 3.609, "c": 7.251}, "sites": [["Fe", "1a", 0, 0, 0], ["Fe", "1b", 0, 0, 0.5], ["Fe", "4i", 0, 0.5, 0.2554], ["Al", "1c", 0.5, 0.5, 0], ["Si", "1d", 0.5, 0.5, 0.5]], "relaxed_in": "r²SCAN", "starting_structure": "a guess, made by putting other elements into another crystal's structure, and relaxing or resizing it with learned potentials"}, "values": {"sites": {"Fe1": {"Vzz_1e21_V_per_m2": -4.8, "asymmetry": 0.0}, "Fe2": {"Vzz_1e21_V_per_m2": -5.9, "asymmetry": 0.0}, "Fe3": {"Vzz_1e21_V_per_m2": -5.27, "asymmetry": 0.03}, "Al": {"Vzz_1e21_V_per_m2": 0.02}, "Si": {"Vzz_1e21_V_per_m2": -0.03}}}, "ground_state": {"method": "r²SCAN", "program": "dft", "energy_above_hull_meV_per_atom": 9, "magnetic_order": "ferromagnetic"}, "notes_on_the_results": {"notes": ["At Al, a coarser mesh of k-points changes the gradient by 39%.", "By Löwdin's projections, Al's p orbital along the axis of Vzz holds 0.93 electrons, and the two across it 0.92 each on average. These counts move charge from anions to cations, so they compare only between sites with like neighbours, and to about 0.03 electron. In our tests an imbalance of under 0.2 electron followed the gradient poorly.", "At Fe1, Fe2, Fe3 and Si, a coarser mesh of k-points may change the gradient by up to a quarter, or by 0.04 × 10²¹ V/m² where it is small.", "At Al the asymmetry comes out as 0.00, with Vzz along c, and 27Al's coupling and highest NQR line as 0.077 and 0.023 MHz. Only Vzz is given as a value, and it shows only that the gradient is near zero, since in a metal so small a one may be mostly the k-mesh's noise.", "At Si the asymmetry comes out as 0.00. Only Vzz is given as a value, and it shows only that the gradient is near zero, since in a metal so small a one may be mostly the k-mesh's noise."]}, "run_times": {"this_property": ["r²SCAN single point with electric field gradients, 2 runs (8 atoms, spin-polarised): 34 s (1,960 k-points) and 44 s (4,096 k-points) on 16 vCPUs (AMD EPYC).", "r²SCAN single point (8 atoms, 968 k-points, spin-polarised): 62 s on 4 vCPUs (AMD EPYC).", "Together these used 25 vCPU-minutes."]}}